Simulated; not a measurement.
{"what": "One N atom of 25 eV hits a monolayer of MoS₂, along the normal, as an ion from a plasma would", "aimed_at": "a point 0.1 Å from the highest Mo atom", "series": "Other records change one of the energy, the projectile, the angle, the aim and the surface.", "method": "Born–Oppenheimer dynamics on r²SCAN forces from plane-wave PAW DFT in VASP, at a cutoff of 400 eV, with the PAW files S_GW, Mo_sv_GW and N_GW_new, the Γ point, Gaussian smearing of 0.08 eV and no dipole correction. Our script moved the atoms by velocity Verlet, with a varying time step. The slab was relaxed in r²SCAN, to forces of 0.01 eV/Å, and starts at rest, with no thermal or zero-point motion. The N arrives as a neutral atom with 25 eV far from the surface, and stands for an ion that has been neutralised on its way in. It starts spin-polarised, and the total spin is free to change. A lower spin is tried as it nears an atom, and is taken once it's the lower state, with the difference going into the projectile's motion. Atoms over 7.1 Å to the side of the first contact have a weak friction, which takes up what would have spread sideways, unless the projectile has touched them or they're off their sites. Spin-polarised states are tried as atoms come loose. They're also tried every 70 steps while a bond is broken. From 38 fs on, up to 32 more trials come every four steps while a recoil of B, C, N, O, S, Se, Mo or W that has been torn from its bonds has no moment, or has come back with a high spin (when a lower one is tried), and up to 20 of them every ten steps while a bond is broken and there's no spin. A torn recoil counts as loose. If a trial's state is lower, and the atom or group that gains the moment is loose, that gets the difference back as motion, having been pulled back by too high a state. Otherwise the difference is lost. Whatever comes clear of the slab is taken out of the cell, and its energy is corrected for the rest of its way by calculating it and the slab apart. The run ends 60 fs after the last atom had 1 eV or was on its way out, or at a limit of time or steps. It goes on for up to 510 fs after the hardest collision while a halogen, or a projectile heavier than He, is driven in and most of the energy is potential, since it may then rebound. This one first stopped at 214 fs, and was continued in case a displaced atom had been slow only at its turning point. If a bond has changed, or the slab has gained or lost an atom, it's then relaxed with its back held, which is a sudden quench. Any fall to another spin state that VASP made by itself, between trials, counts in the total's error.", "surface": "The sheet has the bulk crystal's lattice, and hangs free. For this impact it was repeated sideways, to 2.25 times the area. The cell is Mo₃₆S₇₂, over 314 Å², and 3.1 Å thick.", "known_errors": "This is one trajectory, and no yield or mean. The first collision changes smoothly with the aim and the energy, but what leaves and what damage stays can change wholly with a shift of a few tenths of an Å, as a real surface's vibrations would bring. The surface is undamaged, where one under a plasma is soon disordered. The electrons stay in their ground state, so an ion's neutralisation energy and any heating of the electrons are left out. Along the part of its path that lies no more than 1 Å outside the slab, Lindhard and Scharff's formula puts the projectile's loss to them at 1.4 eV (5% of its energy), which is only a rough guide for so slow an atom. A real atom needs spin–orbit coupling to change its total spin, and so may well keep it through a collision in which this one loses it. The usual cells' sizes and frictions were tested with the learned potential NEP89 and a ZBL repulsion, on 780 impacts of Ar at 25 to 75 eV on 13 surfaces, against cells of about 800 to 1,500 atoms, which for the amorphous ones were wider but no deeper. The projectile's fate was the same in 97%, and the energy that it kept differed by a mean 0.4% of the impact's. Where either cell lost an atom off its top, both lost as many in about 70%. The counts of broken bonds differed by 28% of their mean. The sheet has no substrate, which would stiffen it, and could catch or send back what passes through. This sort of impact hasn't been checked against measurements.", "depths": "Depths count down from the host's top, which is the highest atom of its own elements in the slab at rest, outside any loose molecule, and are negative above that. Bonds are judged by distance.", "first_atoms_near_the_line_of_flight_in_r²SCAN": [{"atom": "S", "depth_Å": 0.0, "off_the_line_by_Å": 1.77, "bonded_to": "3 Mo", "its_shortest_bond_Å": 2.4, "Bader_charge_e": -0.65}, {"atom": "S", "depth_Å": 0.0, "off_the_line_by_Å": 1.8, "bonded_to": "3 Mo", "its_shortest_bond_Å": 2.4, "Bader_charge_e": -0.65}, {"atom": "S", "depth_Å": 0.0, "off_the_line_by_Å": 1.93, "bonded_to": "3 Mo", "its_shortest_bond_Å": 2.4, "Bader_charge_e": -0.65}, {"atom": "Mo", "depth_Å": 1.56, "off_the_line_by_Å": 0.1, "bonded_to": "6 S", "its_shortest_bond_Å": 2.4, "Bader_charge_e": 1.29}], "the_hardest_collision": {"about": "The step with the greatest force on the projectile, before anything had left. Its potential energy counts from the slab at rest and the projectile far away, and is a single point in each method on r²SCAN's structures.", "fs": 20.4, "depth_Å": 0.42, "nearest_atom": "Mo", "distance_Å": 1.2, "r²SCAN_force_eV_per_Å": 80.8, "the_projectile's_kinetic_energy_eV": 1.14, "potential_energy_eV": {"r²SCAN": 21.06, "r²SCAN+rVV10": 20.96, "PBEsol": 19.66, "RPBE": 21.21}, "the_methods'_spread": "1.55 eV, which is 6% of the impact's energy"}, "starting_structure": {"about": "36 atoms at and beneath the first contact, relaxed in r²SCAN. All places are in Cartesian Å, with x and y from the aim, and z from the host's top. The line of flight crosses x = y = 0 at z = -1.56.", "cell": [[-19.039, 0.0, 0.0], [-9.52, -16.488, 0.0], [0.0, 0.0, 17.1]], "r²SCAN_gap_on_these_k-points_eV": 1.78, "atoms": ["S 1.49 -0.95 0.00", "S -0.09 1.80 0.00", "S -1.68 -0.95 0.00", "S 3.08 1.80 0.00", "S -0.09 -3.70 0.00", "S -3.27 1.80 0.00", "S 4.67 -0.95 0.00", "S 1.49 4.55 0.00", "S 3.08 -3.70 0.00", "S -1.68 4.55 0.00", "S -3.27 -3.70 0.00", "S -4.85 -0.95 0.00", "Mo -0.09 -0.03 -1.56", "Mo 3.08 -0.03 -1.56", "Mo 1.49 2.71 -1.56", "Mo 1.49 -2.78 -1.56", "Mo -1.68 2.71 -1.56", "Mo -1.68 -2.78 -1.56", "Mo -3.27 -0.03 -1.56", "Mo 4.67 2.71 -1.56", "Mo 4.67 -2.78 -1.56", "Mo -0.09 5.46 -1.56", "Mo -0.09 -5.53 -1.56", "Mo -4.85 2.71 -1.56", "S 1.49 -0.95 -3.11", "S -0.09 1.80 -3.11", "S -1.68 -0.95 -3.11", "S 3.08 1.80 -3.11", "S -0.09 -3.70 -3.11", "S -3.27 1.80 -3.11", "S 4.67 -0.95 -3.11", "S 1.49 4.55 -3.11", "S 3.08 -3.70 -3.11", "S -1.68 4.55 -3.11", "S -3.27 -3.70 -3.11", "S -4.85 -0.95 -3.11"]}, "run_times": ["r²SCAN relaxation in VASP (108 atoms): 1,553 s on 32 vCPUs (AMD EPYC).", "single points of a free atom or molecule in VASP, in several spin states (r²SCAN) (1 atoms): 36 s on 16 vCPUs (AMD EPYC).", "a leg of a r²SCAN trajectory in VASP, 11 runs (109 atoms): 3,158 to 9,472 s each on 32 vCPUs (AMD EPYC, Intel Xeon).", "single points in VASP (r²SCAN, r²SCAN+rVV10, PBEsol, RPBE), 2 runs (108 to 109 atoms): 1,067 to 1,070 s each on 32 vCPUs (Intel Xeon).", "single points of a free atom or molecule in VASP, in several spin states (r²SCAN, r²SCAN+rVV10, PBEsol, RPBE) (1 atoms): 65 s on 16 vCPUs (AMD EPYC).", "r²SCAN single point in VASP, with Bader's charges by critic2 (108 atoms): 309 s on 32 vCPUs (AMD EPYC)."]}